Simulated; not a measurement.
{"step": "CHCC* → CCC* + H*", "face": "NiSi(111)", "about": "Part of a network of reactions for the thermal atomic layer deposition of NiSi on itself. The slab was cut from the crystal at rev-vdW-DF2's lattice (a = 5.156, b = 3.364, c = 5.600 Å), and is 8.2 Å thick, with its lowest 57% of atoms held and Ni and Si outermost. In rev-vdW-DF2 it had the lowest surface energy, by only 1 to 3%, of 39 endings of 9 low-index faces that aren't polar, each in its smallest cell, at chemical potentials midway between those of the film's equilibria with its two neighbouring solids. In rev-vdW-DF2's tests of this slab with Cl, CO and an adatom, a finer k-mesh than the energies' moved an energy of adsorption by up to 0.01 eV (0.8%), a wider cell (where the site was the same) by 0.009 eV (0.7%), and more held layers by 0.03 eV (2.3%), where the percentages are of those energies' mean size.", "method": "Plane-wave PAW DFT in our DFT code. rev-vdW-DF2 made the structures and vibrations, from starts that learned potentials proposed, and r²SCAN+rVV10, optB88-vdW and RPBE are single points on those structures. optB88-vdW is close kin to rev-vdW-DF2, so their agreement shows little, and RPBE has no dispersion, so it binds large fragments too weakly. A star marks what is adsorbed. Each fragment is alone in its cell on a clean face, where a film that grows is crowded and rough. Energies are electronic, with no zero-point energy unless they say so. The slab is Ni42Si48, with its lowest 51 atoms held, in a cell of 1.16 nm² by 22.5 Å, with a dipole correction. Its k-mesh is 2×2 shifted for structures and 3×3 shifted for energies, which are extrapolated from a Gaussian smearing of 0.2 eV. Each energy had a search for lower electronic states. rev-vdW-DF2's also tested for a magnet, and the other methods have spin only where it found one. Wavenumbers are with the slab held still, so by the reduced mass the stretch of a bond to one of its atoms is too low, by up to about half where that atom is much the lighter. Reactants and products are each at their lowest found, and apart, from runs that aren't among those timed here. Atoms count as bonded within 1.22 times the sum of their covalent radii plus 0.1 Å, and hollows of different stacking aren't told apart.", "search": "The learned potential PET-MAD began 18 scans and 40 guesses with the bonds half made, and refined the lowest, which it also tried at 24 other places. Another learned potential climbed from 32 copies of the lowest tops. DFT tried 1 of the lowest paths, and a lower one may exist. Moves between sites and conformers are taken to be faster than the step. One calculator jumped between all these structures, which is the likely cause of any warning on its trajectory's energy.", "known_errors": ["Against 15 barriers of small molecules on Ru, Rh, Ir and NiAl, derived from measurements (three are those of functionals that match molecular beams, one of them RPBE), the mean absolute error was 0.41 eV (46% of the mean size) in rev-vdW-DF2, 0.50 (55%) in r²SCAN+rVV10, 0.35 (39%) in optB88-vdW and 0.16 (18%) in RPBE. On average rev-vdW-DF2 put the 7 from the gas 0.56 eV (77%) too low, the 5 splittings on the surface 0.29 eV (31%) too low and the 3 recombinations 0.28 eV (22%) too high. In rev-vdW-DF2, 29 differences between them of over 0.2 eV (0.87 on average) were 58% off, and 86% had the right sign. So rev-vdW-DF2 missed our pass mark (0.2 eV and 25%, with differences under 50% off and 85% right in sign). RPBE met it. Trends between faces are barely tested. No measured case had a halogen, a precursor or a large ligand, or was on Mo or a silicide.", "A random 162 steps were searched again on PET-MAD alone, about three times as hard and from another seed. In rev-vdW-DF2 its top was over 0.1 eV lower (about 14% of a typical barrier) in 24, and that much higher in 11. Only 10 of the lower ones were converged saddles that lead to the products, and those were at most 0.5 eV lower.", "As a test of the program alone, VASP made r²SCAN+rVV10 single points on the same structures for 1099 steps of smaller fragments without spin. Its barriers differed from our DFT code's by a mean 0.004 eV (0.6% of their mean size), and by at most 0.03."], "outcome": "The top is a saddle that was converged on DFT's forces, with a negative curvature along its mode. DFT relaxations from its two sides gave the structures before and after it. Those could stop at 0.05 eV/Å, so either may be a shelf and no true minimum.", "top_above_the_reactants_eV": {"rev-vdW-DF2": 1.72, "r²SCAN+rVV10": 1.81, "optB88-vdW": 1.75, "RPBE": 1.84, "range": "0.12 eV, 7% of their mean size (0.09 eV without RPBE)"}, "reaction_energy_eV": {"rev-vdW-DF2": 0.65, "r²SCAN+rVV10": 0.62, "optB88-vdW": 0.62, "RPBE": 0.69, "range": "0.07 eV, 11% of their mean size (0.03 eV without RPBE)", "signs": "agree"}, "rates": {"about": "By transition-state theory, at kT/h over the highest in free energy of the top and the two sides, with no tunnelling, diffusion or count of equivalent paths. Where two fragments meet, a constant is per site, and is to be multiplied by both coverages. The adsorbate's atoms vibrate harmonically on a rigid slab, with imaginary modes and those under 50 cm⁻¹ raised to that, which understates the entropy of what is loosely bound.", "°C": [200, 300, 400], "forward": {"rev-vdW-DF2_zero_point_change_to_the_top_eV": -0.16, "rev-vdW-DF2_prefactor_over_the_top_at_300_°C_per_s": "1.9e+13", "log10_rate_constant_per_s": {"rev-vdW-DF2": [-3.5, -0.5, 1.6], "r²SCAN+rVV10": [-4.4, -1.3, 1.0], "optB88-vdW": [-3.8, -0.8, 1.4], "RPBE": [-4.7, -1.5, 0.8], "range": [1.2, 1.0, 0.8], "range_without_RPBE": [0.9, 0.8, 0.6]}}, "backward": {"rev-vdW-DF2_zero_point_change_to_the_top_eV": -0.06, "rev-vdW-DF2_prefactor_over_the_top_at_300_°C_per_s": "1.3e+13", "log10_rate_constant_per_s": {"rev-vdW-DF2": [2.3, 4.2, 5.6], "r²SCAN+rVV10": [1.0, 3.2, 4.7], "optB88-vdW": [1.7, 3.7, 5.2], "RPBE": [1.4, 3.5, 5.0], "range": [1.3, 1.0, 0.9], "range_without_RPBE": [1.3, 1.0, 0.9]}}}, "in_rev-vdW-DF2": {"apart": {"CHCC*": "C to 1 Ni and 2 Si; C to 1 Ni and 1 Si (×2)", "CCC*": "C to 1 Ni and 2 Si; C to 1 Ni and 1 Si (×2)", "H*": "H to 1 Si"}, "along_the_path": {"before": {"eV_against_the_top_on_the_structures_mesh": -1.71, "parting_C3–H4_Å": 1.1, "bonded": "C to 1 Ni and 2 Si; C to 1 Ni and 1 Si (×2)"}, "top": {"eV_against_the_top_on_the_structures_mesh": 0.0, "parting_C3–H4_Å": 1.97, "bonded": "C to 1 Ni and 2 Si; C to 1 Ni and 1 Si (×2); H to 1 Ni"}, "after": {"eV_against_the_top_on_the_structures_mesh": -1.11, "parting_C3–H4_Å": 4.31, "bonded": "C to 1 Ni and 2 Si; C to 1 Ni and 1 Si (×2); H to 1 Si"}}, "at_the_top": {"bonds_to_the_slab_Å": {"C1–Si(s)": [1.86, 1.86], "C1–Ni(s)": [2.12], "C2–Si(s)": [1.93], "C2–Ni(s)": [2.28], "C3–Si(s)": [1.82], "C3–Ni(s)": [1.93], "H4–Ni(s)": [1.51]}, "own_bonds_Å": {"C1–C2": 1.43, "C2–C3": 1.41}, "bader_charge_e": -3.08, "bader_charges_e": {"C1": -1.47, "C2": -0.61, "C3": -0.93, "H4": -0.07}, "work_function_eV": {"clean": 4.92, "with_it": 4.87}, "d_band_centre_of_the_bonded_atoms_when_clean_eV": -2.1, "largest_move_of_a_slab_atom_Å": 0.47, "wavenumbers_cm-1": "679i 233 340 394 473 492 520 668 822 1112 1245 1774", "structure_Å": "C1 0.00 0.00 0.27; C2 -0.12 -1.40 0.55; C3 -1.38 -2.02 0.44; H4 -2.85 -1.06 1.34; Ni(s) 0.63 -0.90 -1.54; Si(s) -1.55 0.41 -0.68; Si(s) 1.63 0.78 -0.18; Si(s) 1.46 -2.41 0.10; Si(s) -1.82 -3.66 -0.21; Ni(s) -3.10 -1.35 -0.13"}}, "run_times": ["a search for a fragment's poses with the learned potential PET-MAD (94 atoms): 515 s on 16 vCPUs (AMD EPYC).", "a search for a step's saddles with the learned potential PET-MAD (94 atoms): 1,079 s on 16 vCPUs (AMD EPYC).", "rev-vdW-DF2 search for a saddle and its ends in our DFT code, with the learned potential PET-MAD choosing the steps (94 atoms): 629 s on 16 vCPUs (AMD EPYC).", "rev-vdW-DF2 relaxation of a slab in our DFT code (90 atoms): 40 s on 16 vCPUs (AMD EPYC).", "rev-vdW-DF2 single point on a slab in our DFT code, with a search for lower electronic states, 3 runs (90 to 94 atoms): 17 to 423 s each on 16 vCPUs (AMD EPYC).", "r²SCAN+rVV10 single point on a slab in our DFT code, with a search for lower electronic states, 2 runs (90 to 94 atoms): 106 to 227 s each on 16 vCPUs (AMD EPYC).", "optB88-vdW single point on a slab in our DFT code, with a search for lower electronic states, 2 runs (90 to 94 atoms): 37 to 85 s each on 16 vCPUs (AMD EPYC).", "RPBE single point on a slab in our DFT code, with a search for lower electronic states, 2 runs (90 to 94 atoms): 27 to 54 s each on 16 vCPUs (AMD EPYC).", "searches for saddles and their ends with a learned potential, and not DFT (94 atoms): 26 s on one shared H100.", "rev-vdW-DF2 force constants of an adsorbate by finite differences in our DFT code (94 atoms): 446 s on 16 vCPUs (AMD EPYC)."]}